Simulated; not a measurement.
{"formula": "C6H13O3PSe", "space_group": "Cc", "property": "electric field gradients and quadrupole couplings", "method": {"name": "r²SCAN+rVV10", "program": "dft", "known_error": "In our tests on 74 crystals, 83 quadrupole couplings of various elements lay typically 10% from the measured ones, and within 25% four times in five, though small ones can be far off."}, "notes": ["The gradients are for atoms at rest. Vzz is the tensor's principal value of largest size. A coupling is the size of eQVzz/h, for the isotope's tabulated quadrupole moment Q (Stone, IAEA, INDC(NDS)-0833, 2021). A site's number counts its element's sites in the structure's order.", "Our tests had no ²H. Where water or a CH₃, NH₃ or NH₄ group turns, a measured coupling is an average, and can be far smaller.", "The remaining notes are on the crystal's structure and ground state.", "In a crystal of molecules, the gap in r²SCAN+rVV10 was typically 35 to 45% narrower than by G₀W₀ in our tests."], "values": {"sites": {"C1": {"Vzz_1e21_V_per_m2": -0.29, "asymmetry": 0.37}, "C2": {"Vzz_1e21_V_per_m2": 3.45, "asymmetry": 0.15}, "C3": {"Vzz_1e21_V_per_m2": 5.29, "asymmetry": 0.15}, "C4": {"Vzz_1e21_V_per_m2": 5.46, "asymmetry": 0.18}, "C5": {"Vzz_1e21_V_per_m2": 0.81, "asymmetry": 0.36}, "C6": {"Vzz_1e21_V_per_m2": 0.91, "asymmetry": 0.08}, "H1": {"Vzz_1e21_V_per_m2": 2.77, "asymmetry": 0.04, "isotope": "2H", "quadrupole_coupling_size_MHz": 0.191, "highest_NQR_line_MHz": 0.146}, "H2": {"Vzz_1e21_V_per_m2": 2.65, "asymmetry": 0.09, "isotope": "2H", "quadrupole_coupling_size_MHz": 0.183, "highest_NQR_line_MHz": 0.141}, "H3": {"Vzz_1e21_V_per_m2": 2.85, "asymmetry": 0.03, "isotope": "2H", "quadrupole_coupling_size_MHz": 0.197, "highest_NQR_line_MHz": 0.149}, "H4": {"Vzz_1e21_V_per_m2": 2.62, "asymmetry": 0.09, "isotope": "2H", "quadrupole_coupling_size_MHz": 0.181, "highest_NQR_line_MHz": 0.14}, "H5": {"Vzz_1e21_V_per_m2": 2.65, "asymmetry": 0.03, "isotope": "2H", "quadrupole_coupling_size_MHz": 0.183, "highest_NQR_line_MHz": 0.139}, "H6": {"Vzz_1e21_V_per_m2": 2.61, "asymmetry": 0.08, "isotope": "2H", "quadrupole_coupling_size_MHz": 0.18, "highest_NQR_line_MHz": 0.139}, "H7": {"Vzz_1e21_V_per_m2": 2.63, "asymmetry": 0.08, "isotope": "2H", "quadrupole_coupling_size_MHz": 0.182, "highest_NQR_line_MHz": 0.14}, "H8": {"Vzz_1e21_V_per_m2": 2.78, "asymmetry": 0.03, "isotope": "2H", "quadrupole_coupling_size_MHz": 0.192, "highest_NQR_line_MHz": 0.146}, "H9": {"Vzz_1e21_V_per_m2": 2.75, "asymmetry": 0.03, "isotope": "2H", "quadrupole_coupling_size_MHz": 0.19, "highest_NQR_line_MHz": 0.144}, "H10": {"Vzz_1e21_V_per_m2": 2.77, "asymmetry": 0.03, "isotope": "2H", "quadrupole_coupling_size_MHz": 0.191, "highest_NQR_line_MHz": 0.145}, "H11": {"Vzz_1e21_V_per_m2": 2.76, "asymmetry": 0.02, "isotope": "2H", "quadrupole_coupling_size_MHz": 0.191, "highest_NQR_line_MHz": 0.144}, "H12": {"Vzz_1e21_V_per_m2": 2.81, "asymmetry": 0.04, "isotope": "2H", "quadrupole_coupling_size_MHz": 0.194, "highest_NQR_line_MHz": 0.147}, "H13": {"Vzz_1e21_V_per_m2": 2.85, "asymmetry": 0.03, "isotope": "2H", "quadrupole_coupling_size_MHz": 0.197, "highest_NQR_line_MHz": 0.149}, "P": {"Vzz_1e21_V_per_m2": -5.78, "asymmetry": 0.47}, "O1": {"Vzz_1e21_V_per_m2": 14.8, "asymmetry": 0.69, "Vzz_axis": "at 22° to its shortest bond (to C)", "isotope": "17O", "quadrupole_coupling_size_MHz": 9.14, "highest_NQR_line_MHz": 2.55}, "O2": {"Vzz_1e21_V_per_m2": 14.6, "asymmetry": 0.71, "Vzz_axis": "at 22° to its shortest bond (to C)", "isotope": "17O", "quadrupole_coupling_size_MHz": 9.06, "highest_NQR_line_MHz": 2.51}, "O3": {"Vzz_1e21_V_per_m2": 7.13, "asymmetry": 0.16, "Vzz_axis": "towards a neighbouring P", "isotope": "17O", "quadrupole_coupling_size_MHz": 4.41, "highest_NQR_line_MHz": 1.32}, "Se": {"Vzz_1e21_V_per_m2": -53.4, "asymmetry": 0.44}}}, "structure": {"cell": {"a": 9.184, "b": 9.3, "c": 11.185, "beta": 100.69}, "sites": [["C", "4a", 0, 0.0193, 0], ["C", "4a", 0.0265, 0.4646, 0.275], ["C", "4a", 0.0897, 0.0627, 0.607], ["C", "4a", 0.1027, 0.1189, 0.9459], ["C", "4a", 0.3751, 0.3963, 0.5413], ["C", "4a", 0.437, 0.4111, 0.9007], ["H", "4a", 0.0252, 0.1522, 0.3729], ["H", "4a", 0.0183, 0.127, 0.6536], ["H", "4a", 0.0528, 0.4449, 0.8367], ["H", "4a", 0.039, 0.1865, 0.8755], ["H", "4a", 0.1245, 0.3994, 0.2729], ["H", "4a", 0.1728, 0.1322, 0.5777], ["H", "4a", 0.1845, 0.0571, 0.9078], ["H", "4a", 0.3009, 0.4704, 0.5765], ["H", "4a", 0.3119, 0.3368, 0.4648], ["H", "4a", 0.3594, 0.3387, 0.9334], ["H", "4a", 0.3777, 0.468, 0.821], ["H", "4a", 0.4182, 0.3195, 0.613], ["H", "4a", 0.4382, 0.1005, 0.7996], ["P", "4a", 0.2716, 0.1537, 0.1587], ["O", "4a", 0.1662, 0.0358, 0.1995], ["O", "4a", 0.1822, 0.2189, 0.0364], ["O", "4a", 0.3138, 0.2632, 0.2536], ["Se", "4a", 0.4627, 0.0364, 0.1079]], "relaxed_in": "r²SCAN+rVV10", "starting_structure": "a measured one from the Crystallography Open Database"}, "ground_state": {"method": "r²SCAN+rVV10", "program": "dft", "energy_above_hull_meV_per_atom": 116, "magnetic_order": "none"}, "notes_on_the_results": {"notes": ["By Löwdin's projections, O1's p orbital along the axis of Vzz holds 1.35 electrons, and the two across it 1.77 each on average; O2's p orbital along the axis of Vzz holds 1.36 electrons, and the two across it 1.77 each on average; O3's p orbital along the axis of Vzz holds 1.56 electrons, and the two across it 1.74 each on average. These counts move charge from anions to cations, so they compare only between sites with like neighbours, and to about 0.03 electron. In our tests such counts followed large changes of a gradient, but not always those of about 10%."]}, "run_times": {"this_property": ["r²SCAN+rVV10 single point with electric field gradients (48 atoms, 96 k-points): 24 s on 16 vCPUs (AMD EPYC).", "r²SCAN+rVV10 single point (48 atoms, 96 k-points): 35 s on 16 vCPUs (AMD EPYC).", "Together these used 16 vCPU-minutes."]}}